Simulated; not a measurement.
{"formula": "CsAlF4", "space_group": "P-62m", "property": "vacancy", "of": {"defect": "F vacancy", "site": ["F", "6k", 0.1572, 0.7357, 0.5], "charge": 0}, "method": {"name": "r²SCAN supercell, relaxed in a fixed cell", "program": "dft", "known_error": "In 25 pure metals the vacancy's energy was 0.3 eV from the measured one on average and up to 1.1 eV off, and five vacancies other than O's in compounds with a gap were 0.2 to 1.1 eV too low; no alloy or metallic compound was checked, and of magnetic compounds only two oxides, whose O vacancies were 0.3 and 0.9 eV too high."}, "notes": ["It is in a supercell of 72 atoms that repeats every 10.2 Å.", "In the compound the chemical potential of F is at most its element's, and wherever it is lower, the vacancy costs less by as much.", "Only the neutral defect was calculated, though in a crystal with a gap a charged one may cost less.", "An element's sites are numbered in the order in which the structure lists them.", "The remaining notes are on the crystal's structure and ground state.", "The gap of a halide in r²SCAN is typically 25 to 35% too narrow, by our tests."], "structure": {"cell": {"a": 9.467, "c": 3.717}, "sites": [["Cs", "3f", 0.4305, 0, 0], ["Al", "3g", 0.7828, 0, 0.5], ["F", "3f", 0.7908, 0, 0], ["F", "3g", 0.1546, 0, 0.5], ["F", "6k", 0.1572, 0.7357, 0.5]], "relaxed_in": "r²SCAN", "starting_structure": "a measured one from the Crystallography Open Database"}, "values": {"formation_energy_with_its_atom_put_in_its_element_eV": 6.93, "the_same_with_no_atom_moved_eV": 6.94, "element_as": "F₂ molecules", "change_of_net_moment_muB": 1.0}, "ground_state": {"method": "r²SCAN", "program": "dft", "energy_above_hull_meV_per_atom": 0, "magnetic_order": "none"}, "notes_on_the_results": {"notes": ["Of the sites that DFT relaxed, the cheapest is F3.", "Relaxing moves the nearest atom, Al, by 0.02 Å inwards.", "The crystal's gap in r²SCAN is 8.07 eV, and the vacancy leaves 1.0 electrons in it, about 5.5 eV above the valence band, and 1.0 empty states in it, about 7.6 eV above the valence band.", "A learned potential (PET-OMat) gave DFT its first guesses, and found no other low minimum by pushing the atoms around this vacancy. Also relaxed: F2, 0.22 eV higher (its largest move is F's 0.21 Å and its highest filled level lies about 4.9 eV above the valence band); F1, 0.30 eV higher (its largest move is F's 0.04 Å and its highest filled level lies about 5.4 eV above the valence band)."]}, "run_times": {"this_property": ["The learned potential PET-OMat, relaxations of a supercell with a vacancy (71 atoms, 3 defect positions): 51 s on 16 vCPUs (AMD EPYC).", "r²SCAN relaxation in a fixed cell, 7 runs (9 k-points): from 28 s (71 atoms, 6 steps) to 66 s (71 atoms, spin-polarised, 5 steps) on 16 vCPUs (Intel Xeon), summing to 5.7 min.", "r²SCAN single point, 10 runs (71 atoms, spin-polarised): from 22 s (9 k-points) to 98 s (18 k-points) on 16 vCPUs, summing to 7.8 min.", "r²SCAN single point, 2 runs (18 atoms): 19 s (36 k-points) and 30 s (72 k-points) on 4 vCPUs (Intel Xeon).", "Together these used 3.9 vCPU-hours.", "Its runs, timed or not, include those on the perfect crystal, but not any shared ones behind its element's energy."]}}